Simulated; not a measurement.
{"formula": "As2Se2S", "space_group": "C2/m", "property": "quasiparticle band gap", "method": {"name": "G₀W₀ from r²SCAN, without phonons or spin–orbit coupling, but for the values that name the coupling", "program": "dft", "known_error": "In our tests on 44 semiconductors without heavy atoms, none an oxide, G₀W₀ from r²SCAN missed the measured band gap by 0.15 eV on average, and was more often too wide."}, "notes": ["For the gap with spin–orbit coupling, each band edge is moved as the coupling moves it in r²SCAN.", "The DFT code gives the quasiparticle levels, and our own scripts extrapolate them in plane waves and k-points and interpolate them onto a denser mesh of k-points.", "Coordinates of k are in the reciprocal axes of the conventional cell."], "values": {"band_gap_eV": 1.13, "gap_type": "indirect", "valence_top_at": "near k = (0, 0.13, 0)", "conduction_bottom_at": "near k = (0.33, 0, −0.44)", "least_direct_gap_eV": 1.28, "least_direct_gap_at": "near k = (0.42, 0, −0.44)", "numerical_error_eV": 0.07, "quasiparticle_weight_at_valence_top": 0.75, "quasiparticle_weight_at_conduction_bottom": 0.77, "gap_between_the_same_states_in_r²SCAN_eV": 0.79, "gap_between_the_same_states_with_bare_exchange_eV": 5.2, "band_gap_with_spin_orbit_eV": 1.11, "least_direct_gap_with_spin_orbit_eV": 1.25}, "measured": ["Measured on As2SSe2 (amorphous): optical gap 1.62 eV (298 K, photon energy where absorption coefficient is about 8 cm-1, optical transmission)."], "structure": {"cell": {"a": 13.73, "b": 3.672, "c": 9.455, "beta": 95.85}, "sites": [["As", "4i", 0.1076, 0, 0.4223], ["As", "4i", 0.2938, 0, 0.8689], ["Se", "4i", 0.2672, 0, 0.3302], ["Se", "4i", 0.4758, 0, 0.7204], ["S", "4i", 0.1431, 0, 0.9568]], "relaxed_in": "r²SCAN+rVV10", "starting_structure": "a calculated one, made by putting other elements into a structure from the Materials Project or the Crystallography Open Database and relaxing it with the learned potential PET-OMat"}, "ground_state": {"method": "r²SCAN+rVV10", "program": "dft", "energy_above_hull_meV_per_atom": 36, "band_gap_eV": 0.78, "magnetic_order": "none"}, "notes_on_the_results": {"notes": ["G₀W₀ starts from r²SCAN without rVV10, whose gap on this structure is 0.79 eV.", "On 60 k-points, with the screening and the empty bands cut off at 100 eV, G₀W₀'s gap is an unconverged 1.05 eV. Extrapolating the mesh, from 24 and 60 points, changes that by +0.04 eV. Extrapolating the basis, by runs with harder PAW files and cutoffs of up to 260 eV on a coarser mesh, and by a remainder that is fitted to higher cutoffs in small cells, changes it by +0.05 eV. An edge lies between the mesh's points, where the correction is interpolated. The numerical error is about ±0.07 eV, mostly from the basis.", "Spin–orbit coupling changes r²SCAN's gap by under 0.02 eV.", "The remaining notes are on the crystal's structure and ground state.", "Another structure of this formula, one from our own calculations in space group P1, whose strongest bonds, judged by their lengths, form layers, lies 34 meV per atom below the crystal."]}, "run_times": {"this_property": ["G₀W₀@r²SCAN quasiparticle energies with their ground state, 2 runs (10 atoms): 19 s (24 k-points, 606 bands, 100 eV screening cutoff) and 43 s (3 k-points, 2,325 bands, 260 eV screening cutoff) on 16 vCPUs.", "G₀W₀@r²SCAN quasiparticle energies with their ground state (10 atoms, 60 k-points, 606 bands, 100 eV screening cutoff): 44 s on 60 vCPUs (Intel Xeon).", "G₀W₀@r²SCAN quasiparticle energies with their ground state, 3 runs (10 atoms, 3 k-points): from 18 s (606 bands, 100 eV screening cutoff) to 38 s (1,209 bands, 165 eV screening cutoff) on 4 vCPUs (Intel Xeon), summing to 80 s.", "r²SCAN+rVV10 single point with band energies, 2 runs (10 atoms, 108 k-points): 10 s (bands at 17 k-points) and 28 s (bands at 5 k-points) on 4 vCPUs.", "r²SCAN single point, 2 runs (10 atoms): 9 s (40 k-points) and 16 s (160 k-points) on 4 vCPUs (AMD EPYC).", "r²SCAN single point with band energies (10 atoms, 108 k-points, bands at 159 k-points): 14 s on 16 vCPUs (AMD EPYC).", "r²SCAN single point with band energies, 4 runs (10 atoms, 108 k-points): from 12 s (bands at 4 k-points) to 19 s (bands at 55 k-points) on 4 vCPUs, summing to 59 s.", "r²SCAN+SOC single point with band energies (10 atoms, 81 k-points, with a search for the band edges over many further k-points): 62 s on 4 vCPUs (Intel Xeon 6975P-C).", "Together these used 82 vCPU-minutes."]}}